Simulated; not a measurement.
{"formula": "TiBr2", "space_group": "P-3m1", "property": "lattice thermal conductivity", "of": {"temperature_K": 300}, "method": {"name": "the phonons' Boltzmann equation with three-phonon, four-phonon and isotope scattering but none by spins, and wave-like tunnelling between branches, on forces from r²SCAN+U+rVV10", "program": "The DFT code, phono3py 4.13 and FourPhonon 1.3, with our own scripts for the force constants", "known_error": "In our test of r²SCAN+rVV10 near 300 K on 14 crystals of layers or chains, and none of molecules, it was typically a factor of 1.4 from the measured value, and mostly too high. None of those was a metal or a magnet, or held hydrogen."}, "notes": ["The conductivity is a mean over directions, for the perfect lattice as it is at 0 K, whether or not that survives to this temperature.", "The force constants were fitted to the forces in 92 randomly displaced supercells, with Born charges found by perturbation theory with PBEsol+U, on the crystal as relaxed in that, with a U of 4 eV on Ti.", "Across weak bonds the value is the least sure: in three layered crystals, other random supercells moved it by 11 to 24%, and the ratio of the best direction to the worst by up to 37%.", "The strongest bonds set the cubic forces' share, which says little of a loosely held atom.", "The carriers' medians are weighted by the heat that each mode carries, and that of the free path needn't be the product of the other two. These medians follow whichever modes still carry the heat, so more scattering can raise them.", "The carriers' speed along a direction is only its part that way, and the figures that name no direction are of the mean.", "Branches are counted from the lowest at each wavevector.", "The phonons' mesh has 5,733 wavevectors, and a listed mode's share of the heat is that of all its equivalent wavevectors together. The modes nearest Γ also stand for the longer waves that the mesh misses, so their shares, and those of the lowest frequencies, depend on the mesh.", "Tunnelling between branches is in the conductivity, and is left out of the shares of the heat and of the medians.", "The grains' walls are taken to scatter every phonon. The values by axis within one grain include tunnelling.", "The heat capacity and the diffusivity too are the vibrations' alone.", "Wavevectors q are in the reciprocal axes of the conventional cell.", "The remaining notes are on the crystal's structure and ground state.", "In our tests on five chlorides and bromides, the gap in r²SCAN with a U was up to 1.5 eV too narrow.", "r²SCAN+U+rVV10 can choose the wrong magnetic order, or give one to a crystal that really has none."], "caution": "Some of these results are doubtful; see the notes after them.", "structure": {"cell": {"a": 3.894, "c": 6.214}, "sites": [["Ti", "1a", 0, 0, 0], ["Br", "2d", "1/3", "2/3", 0.2443]], "relaxed_in": "r²SCAN+U+rVV10 (U = 1.4 eV on Ti)", "starting_structure": "a calculated one from the Materials Project"}, "values": {"conductivity_W_per_m_K": 5.4, "conductivity_by_axis_W_per_m_K": {"a": 7.6, "b": 7.6, "c": 1.1}, "isotopically_pure_conductivity_W_per_m_K": 5.5, "conductivity_in_100_nm_grains_W_per_m_K": 4.1, "conductivity_by_axis_within_one_100_nm_grain_W_per_m_K": {"a": 5.9, "b": 5.9, "c": 0.71}, "frequency_below_which_heat_is_carried_in_100_nm_grains_cm-1": {"50%": 58, "90%": 96}, "percent_of_heat_by_the_lowest_three_branches_in_100_nm_grains": 92, "lattice_thermal_diffusivity_mm2_per_s": 3.7, "isochoric_heat_capacity_MJ_per_m3_K": 1.46, "heat_carriers": {"median_free_path_nm": 26, "median_speed_km_per_s": 1.8, "median_lifetime_ps": 12, "percent_of_heat_capacity_that_carries_half_the_heat": 6.4}, "heat_carriers_along_the_best_direction": {"median_speed_km_per_s": 1.6, "median_lifetime_ps": 12, "percent_of_heat_capacity_that_carries_half_the_heat": 4.1}, "heat_carriers_along_the_worst_direction": {"median_speed_km_per_s": 0.9, "median_lifetime_ps": 19, "percent_of_heat_capacity_that_carries_half_the_heat": 0.62}, "frequency_below_which_heat_is_carried_cm-1": {"50%": 55, "90%": 92}, "percent_of_heat_by_frequency_cm-1": {"0 to 20": 12, "20 to 40": 19, "40 to 60": 28, "60 to 80": 23, "80 to 100": 12, "100 to 120": 2, "120 to 140": 2, "over 140": 3}, "percent_of_heat_by_branch": {"1": 26, "2": 38, "3": 29, "4": 1, "5": 2, "6": 0, "7 to 9": 3}, "modes_that_carry_the_most_heat": [{"branch": 3, "at": "q = (1/21, 0, 0)", "equivalent_wavevectors": 6, "frequency_cm-1": 17, "speed_km_per_s": 3.5, "lifetime_ps": 65, "percent_of_heat": 1.7}, {"branch": 3, "at": "q = (1/21, 0, 1/13)", "equivalent_wavevectors": 6, "frequency_cm-1": 17, "speed_km_per_s": 3.1, "lifetime_ps": 81, "percent_of_heat": 1.4}, {"branch": 2, "at": "q = (1/21, 0, 0)", "equivalent_wavevectors": 6, "frequency_cm-1": 10, "speed_km_per_s": 2.1, "lifetime_ps": 110, "percent_of_heat": 1.0}, {"branch": 1, "at": "q = (0, 1/21, 1/13)", "equivalent_wavevectors": 6, "frequency_cm-1": 9, "speed_km_per_s": 1.8, "lifetime_ps": 170, "percent_of_heat": 1.0}, {"branch": 3, "at": "q = (0, 0, 1/13)", "equivalent_wavevectors": 2, "frequency_cm-1": 10, "speed_km_per_s": 2.4, "lifetime_ps": 180, "percent_of_heat": 0.7}, {"branch": 3, "at": "q = (1/21, 1/21, 1/13)", "equivalent_wavevectors": 12, "frequency_cm-1": 29, "speed_km_per_s": 3.3, "lifetime_ps": 22, "percent_of_heat": 0.7}, {"branch": 2, "at": "q = (0, 1/21, 1/13)", "equivalent_wavevectors": 6, "frequency_cm-1": 10, "speed_km_per_s": 1.7, "lifetime_ps": 100, "percent_of_heat": 0.5}, {"branch": 3, "at": "q = (0, 1/21, 1/13)", "equivalent_wavevectors": 6, "frequency_cm-1": 19, "speed_km_per_s": 3.3, "lifetime_ps": 27, "percent_of_heat": 0.5}], "heat_capacity_weighted_anharmonic_linewidth_percent_of_frequency": 1.1, "cubic_forces_at_classical_thermal_displacements_percent_of_harmonic": 22, "four_phonon_percent_of_heat_carrying_phonons_scattering": 11, "tunnelling_percent_of_conductivity": 1}, "ground_state": {"method": "r²SCAN+U+rVV10", "program": "dft", "energy_above_hull_meV_per_atom": 0, "magnetic_order": "antiferromagnetic"}, "notes_on_the_results": {"notes": ["The forces are those of the antiferromagnetic state that was calculated, at 0 K. Its spins or orbitals then have less symmetry than the crystal, so the fit averages the force constants over their domains, and misses the harmonic forces by 2.4%. Heat that the spins carry is left out, and so is their scattering of phonons. That scattering would lower the lattice's part, above all where the spins are disordered. In our test at 300 K, MnF₂, MnO and MnTe, and NiO and Fe₂O₃ with a U, came out at 0.7 to 1.4 times their measured conductivities, but Cr₂O₃ at 3.4 times.", "The conductivity would be 18% higher without four-phonon scattering, and 13% lower in the relaxation-time approximation.", "Our own correction for the longest sound waves, which phono3py's mesh samples poorly, gives 3% of the conductivity.", "By the fitted force constants, the lowest optical mode at Γ is 116 cm⁻¹, moving the atoms mostly perpendicular to c, with 100% of its kinetic energy on Br; and the lowest mode of the waves that double the cell, at A, is 22 cm⁻¹, moving the atoms mostly perpendicular to c, with 76% of its kinetic energy on Br and 24% on Ti. Under 40 cm⁻¹ the fit can be off by tens of cm⁻¹, and can hide a weak instability. A mode can be low because its atoms are heavy, so these shares needn't show which atom is held most loosely.", "A separate calculation of its harmonic spectrum, by frozen waves, found no imaginary mode at its own wavevectors.", "The remaining notes are on the crystal's structure and ground state.", "The lowest calculated mixture of competing phases rests on the fitted energy of Ti, with which that metal's compounds are usually off by 0.1 eV for each of its atoms, and seldom by over 0.3. Alloys and other metal-rich compounds of Ti are left out in r²SCAN+U+rVV10, and one of them might lower the mixture.", "In its magnetic order, a distortion strains the crystal by up to 0.4%, which is averaged out in the structure that is given."]}, "run_times": {"this_property": ["Drawing of randomly displaced supercells: 1 s on 4 vCPUs (AMD EPYC).", "r²SCAN+U+rVV10 single point, 70 runs (spin-polarised): from 12 s (18 atoms, 18 k-points) to 33 s (30 atoms, 2×2×2 k-mesh) on 16 vCPUs (AMD EPYC), summing to 22 min.", "r²SCAN+U+rVV10 single point, 26 runs (spin-polarised): from 26 s (18 atoms, 2×2×2 k-mesh) to 42 s (24 atoms, 4 k-points) on 4 vCPUs (AMD EPYC), summing to 14 min.", "PBEsol+U single point, 4 runs (6 atoms, spin-polarised): from 5 s (36 k-points, light settings) to 10 s (60 k-points) on 4 vCPUs (AMD EPYC), summing to 28 s.", "PBEsol+U search for the lowest filling of the orbitals, 2 runs (6 atoms, 16 k-points, spin-polarised, light settings): 4 to 10 s each on 4 vCPUs (AMD EPYC).", "PBEsol+U relaxation (6 atoms, 60 k-points, spin-polarised, 8 steps): 21 s on 4 vCPUs (AMD EPYC).", "PBEsol+U relaxation (6 atoms, 240 k-points, spin-polarised, 2 steps): 6 s on 16 vCPUs (AMD EPYC).", "PBEsol+U single point with band energies (6 atoms, 240 k-points, bands at 104 k-points, spin-polarised): 8 s on 16 vCPUs (AMD EPYC).", "PBEsol+U single point with band energies (6 atoms, 240 k-points, bands at 34 k-points, spin-polarised): 17 s on 4 vCPUs (AMD EPYC).", "PBEsol+U DFPT permittivity and Born charges with their ground state (6 atoms, 48 k-points, further k-points of its own for the field's response, spin-polarised): 22 s on 16 vCPUs (AMD EPYC).", "phono3py and FourPhonon, phonon Boltzmann transport with three-phonon scattering and randomly sampled four-phonon processes, after a fit of force constants to given forces (3 atoms, 5,733 three-phonon q-points): 5.9 min on 16 vCPUs (Intel Xeon).", "Together these used 8.8 vCPU-hours."]}}